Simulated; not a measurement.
{"formula": "Yb2Co(SO4)2(TeO3)2", "space_group": "P-1", "property": "effective masses", "method": {"name": "r²SCAN+U without spin–orbit coupling or phonons, as the bare bands' conductivity masses, averaged over each edge's carriers at 300 K", "program": "The DFT code and BoltzTraP2 26.3.1"}, "notes": ["A carrier's mass is the harmonic mean over directions.", "The distance to the next band is the least at one k-point, among the states within 0.1 eV of the edge.", "A density-of-states mass is that of one band with both spins which would hold as many carriers.", "Spin–orbit coupling on its heavy atoms can change the masses markedly.", "The moments are held in their order, which a real crystal may have lost at 300 K. Another order, even of nearly the same energy, can halve or double a heavy mass.", "Values are capped at 50 mₑ. A heavier mass is only rough, and the interpolation's noise can make it far too light.", "These masses can depend strongly on the U, and with the same U two codes differed by a quarter in one of our tests. Real carriers in such a crystal may hop as small polarons, which are left out.", "Coordinates of k are in the reciprocal axes of the conventional cell.", "The remaining notes are on the crystal's structure and ground state.", "r²SCAN binds trivalent Yb too weakly, by about 0.6 eV for each Yb atom beyond its usual error, and divalent YbCl₂ by 0.4, in our tests against measurement. It also puts Yb's filled 4f levels too high, which narrows the gap of a compound of divalent Yb or closes it.", "Beside the open 4f shell of trivalent Ce, Eu or Yb, the gap in r²SCAN+U usually opens at the 4f levels, and was 4 to 8 times too narrow in our tests on five oxides.", "r²SCAN+U can choose the wrong magnetic order, or give one to a crystal that really has none."], "caution": "Some of these results are doubtful; see the notes after them.", "values": {"electron_mass_mₑ": 34, "electron_masses_by_direction_mₑ": {"at 14° from a": 22, "at 18° from the normal to the ac plane": 34, "at 16° from the normal to the ab plane": "over 50"}, "electron_density_of_states_mass_mₑ": 12, "effective_density_of_conduction_states_at_300_K_per_cm3": 1e+21, "conduction_bottom_at": "zone-boundary point k = (0.5, 0, −0.5)", "distance_to_the_next_conduction_band_of_its_spin_eV": 0.0, "distance_to_the_conduction_bottom_of_the_other_spin_eV": 3.37, "hole_mass_mₑ": 9.5, "hole_masses_by_direction_mₑ": {"at 9° from a": 4.0, "at 13° from c": 19, "at 11° from the normal to the ac plane": "over 50"}, "hole_density_of_states_mass_mₑ": 6.2, "effective_density_of_valence_states_at_300_K_per_cm3": 3.9e+20, "valence_top_at": "zone-boundary point k = (0.5, 0.5, −0.5)", "distance_to_the_next_valence_band_of_its_spin_eV": 0.16, "distance_to_the_valence_top_of_the_other_spin_eV": 0.1}, "structure": {"cell": {"a": 5.424, "b": 8.085, "c": 8.021, "alpha": 112.78, "beta": 107.15, "gamma": 96.86}, "sites": [["Yb", "2i", 0.339, 0.2668, 0.4722], ["Co", "1a", 0, 0, 0], ["Te", "2i", 0.3661, 0.7319, 0.8468], ["S", "2i", 0.0839, 0.783, 0.2734], ["O", "2i", 0.0519, 0.8008, 0.7607], ["O", "2i", 0.0385, 0.2182, 0.918], ["O", "2i", 0.1258, 0.3135, 0.6877], ["O", "2i", 0.2073, 0.9747, 0.4296], ["O", "2i", 0.2954, 0.6827, 0.2697], ["O", "2i", 0.3635, 0.5709, 0.6023], ["O", "2i", 0.4014, 0.0826, 0.1656]], "relaxed_in": "r²SCAN+U (U = 2.3 eV on Co)", "starting_structure": "a calculated one from the Alexandria database"}, "ground_state": {"method": "r²SCAN+U", "program": "dft", "energy_above_hull_meV_per_atom": 0, "magnetic_order": "ferrimagnetic", "kind_of_order_is_decided_in_this_method": false}, "notes_on_the_results": {"notes": ["Electrons, whose edge lies at the zone-boundary point k = (0.5, 0, −0.5): 22.3 mₑ at 14° from a, 34.3 at 18° from the normal to the ac plane and 69 at 16° from the normal to the ab plane, with a harmonic mean of 33.9. Their density-of-states mass, that of one band with both spins which would hold as many carriers as all their valleys do, is 11.6 mₑ. At the edge's own wavevector, the next band of its spin lies 0.13 eV higher. Among the states within 0.1 eV of the edge, that vertical distance falls to zero. The other spin's edge lies about 3.37 eV higher.", "Holes, whose edge lies at the zone-boundary point k = (0.5, 0.5, −0.5): 3.98 mₑ at 9° from a, 19.2 at 13° from c and 82 at 11° from the normal to the ac plane, with a harmonic mean of 9.51. Their density-of-states mass, that of one band with both spins which would hold as many carriers as all their valleys do, is 6.20 mₑ. At the edge's own wavevector, the next band of its spin lies 0.38 eV lower. Among the states within 0.1 eV of the edge, that vertical distance falls to about 0.16 eV. The other spin's edge lies about 0.10 eV lower.", "The gap of these bands, 0.21 eV, is well under HSE06's, 3.27, but HSE06 can overstate the gaps of such compounds, so either may be the nearer.", "The real crystal may be a metal, without these band edges.", "The remaining notes are on the crystal's structure and ground state.", "The magnetic order is undecided, since the lowest states are too close to rank with confidence."], "on_the_method": {"known_error": "We have no test on magnets or on bands as narrow as its electrons' and holes', whose masses depend strongly on the functional and the U, and whose real carriers often hop as small polarons."}}, "run_times": {"this_property": ["r²SCAN+U single point with band energies, 5 runs (21 atoms, 160 k-points, spin-polarised): from 2.5 min (bands at 101 k-points) to 7.2 min (bands at 2 k-points) on 16 vCPUs, summing to 24 min.", "BoltzTraP2, band interpolation and Boltzmann transport (21 atoms, 6 bands, 368 irreducible k-points): 3 s on 4 vCPUs (AMD EPYC).", "Together these used 6.3 vCPU-hours."]}}